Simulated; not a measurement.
{"formula": "Y2Ru2Sn", "space_group": "Immm", "property": "relaxed structure and formation energy", "method": {"name": "r²SCAN", "program": "dft", "known_error": "On alloys and other crystals with few anions or none in our tests, it missed measured formation enthalpies by 0.05 eV per atom and volumes by 1.5% on average. Its competing phases and elements may have used any of our builds. Put on one zero, their energies agreed within 0.13 meV per atom in nine of ten, but about one magnetic run in fifty ended in another state."}, "notes": ["A learned potential took the relaxation's first steps, and DFT finished it. No distortion of lower symmetry was looked for, except any that an order of spins or orbitals brings, so the crystal may be unstable against one.", "The values with spin–orbit coupling rest on a further run, with no atom moved. All the others leave it out.", "The hull is built from a list of measured and predicted phases of these elements, in the same method. Most of those were relaxed by a learned potential and then loosely by DFT, which in a few left the potential's cell as it was.", "In our tests the cohesive energies of 22 transition metals missed by 0.4 eV per atom on average, and a compound carries its elements' errors in proportion.", "The states at the Fermi level are averaged over about 0.1 eV.", "The formation energy is relative to hcp Y (ferromagnetic in r²SCAN, unlike the real metal; the moments lower that metal by about 40 meV per Y atom), hcp Ru and grey Sn.", "Our list of phases has no other structure of this formula, so none was compared.", "r²SCAN puts grey tin, the reference for Sn, about 0.1 eV per atom too far below white tin, the metal (against the real difference in Mehl et al., arXiv:2010.07168). So a metal's formation energy can be about 0.1 eV too high for each Sn atom, as our fit to measured intermetallics also finds, with a wide scatter. That changes its energy above the hull only where elemental Sn is a competing phase."], "structure": {"cell": {"a": 4.367, "b": 5.761, "c": 8.534}, "sites": [["Y", "4i", 0, 0, 0.2913], ["Ru", "4g", 0, 0.2925, 0], ["Sn", "2b", 0, 0.5, 0.5]], "relaxed_in": "r²SCAN", "before_relaxation": {"source": "a calculated one from the Alexandria database", "space_group": "Immm", "cell": {"a": 4.363, "b": 5.831, "c": 8.546}, "sites": [["Y", "4i", 0, 0, 0.2918], ["Ru", "4g", 0, 0.2905, 0], ["Sn", "2b", 0, 0.5, 0.5]]}}, "values": {"formation_energy_eV_per_atom": -0.503, "energy_above_hull_meV_per_atom": 46, "cohesive_energy_eV_per_atom": 5.32, "band_gap_eV": 0.0, "states_at_fermi_level_per_eV_per_atom": 0.67, "unenhanced_sommerfeld_coefficient_mJ_per_K2_per_mol_of_atoms": 1.59, "density_g_per_cm3": 7.71, "volume_Å3_per_atom": 21.47, "magnetic_order": "none", "formation_energy_with_spin_orbit_eV_per_atom": -0.503, "band_gap_with_spin_orbit_eV": 0.0, "states_at_fermi_level_with_spin_orbit_per_eV_per_atom": 0.67, "dimensions_of_bonding": 3, "is_polar": false, "nearest_neighbours_Å": {"Ru–Ru": 2.39, "Ru–Sn": 2.76, "Y–Ru": 3.0}, "neighbours": {"Y": "6 Ru (2 at 3.00 and 4 at 3.06 Å), 4 Sn (2 at 3.31 and 2 at 3.39 Å) and 5 Y (1 at 3.56 and 4 at 3.68 Å)", "Ru": "1 Ru at 2.39 Å, 2 Sn at 2.76 Å and 6 Y (2 at 3.00 and 4 at 3.06 Å)", "Sn": "4 Ru at 2.76 Å and 8 Y (4 at 3.31 and 4 at 3.39 Å)"}, "lowest_mixture_of_other_formulas": [{"formula": "YRu2", "space_group": "P6_3/mmc", "share_of_atoms": 0.5, "formation_energy_eV_per_atom": -0.314, "structure_is_from": "the Materials Project"}, {"formula": "Y5Sn4", "space_group": "Pnma", "share_of_atoms": 0.3, "formation_energy_eV_per_atom": -0.891, "structure_is_from": "the Materials Project"}, {"formula": "YRuSn", "space_group": "P4/nmm", "share_of_atoms": 0.2, "formation_energy_eV_per_atom": -0.623, "structure_is_from": "Alexandria"}], "energy_above_that_mixture_meV_per_atom": 46}, "notes_on_the_results": {"notes": ["No lower state came from starting with parallel or opposed spins."]}, "run_times": {"relaxation_and_ground_state": ["The learned potential PET-MAD, first guess at the structure, which DFT may not use (5 atoms): 14 s on 4 vCPUs (AMD EPYC).", "r²SCAN single point, 9 runs: from 5 s (5 atoms, 288 k-points, light settings) to 18 s (10 atoms, 144 k-points, spin-polarised, light settings) on 4 vCPUs (AMD EPYC), summing to 91 s.", "r²SCAN single point, 2 runs (10 atoms, 144 k-points, spin-polarised, light settings): 6 to 8 s each on 16 vCPUs (AMD EPYC).", "r²SCAN relaxation (5 atoms, 432 k-points, 6 steps): 13 s on 4 vCPUs (AMD EPYC).", "r²SCAN single point with band energies (5 atoms, 576 k-points, bands at 322 k-points): 13 s on 4 vCPUs (AMD EPYC).", "r²SCAN single point with density of states (5 atoms, 256 k-points, 2,048-point k-mesh for the density of states): 11 s on 4 vCPUs (AMD EPYC).", "r²SCAN+SOC single point with density of states (5 atoms, 256 k-points, 2,048-point k-mesh for the density of states): 17 s on 16 vCPUs (AMD EPYC).", "Together these used 18 vCPU-minutes."]}}